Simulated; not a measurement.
{"formula": "Pt2RhIn", "space_group": "P4/mmm", "property": "electric field gradients and quadrupole couplings", "method": {"name": "r²SCAN", "program": "dft", "known_error": "These runs use's own PAW data, which differ from the ground state's."}, "notes": ["The gradients are for atoms at rest. Vzz is the tensor's principal value of largest size. A coupling is the size of eQVzz/h, for the isotope's tabulated quadrupole moment Q (Stone, IAEA, INDC(NDS)-0833, 2021).", "Spin–orbit coupling is left out, which can move the gradients at and beside Pt and In. In our tests it moved some heavy elements' by next to nothing, and Bi's in Bi₂Se₃ by over half.", "We haven't compared a gradient at Pt with measurement, so the known error doesn't cover it."], "caution": "Some of these results are doubtful; see the notes after them.", "values": {"sites": {"Pt": {"Vzz_1e21_V_per_m2": -7.11, "asymmetry": 0.47, "Vzz_axis": "at right angles to c"}, "Rh": {"Vzz_1e21_V_per_m2": -2.61, "asymmetry": 0.0}, "In": {"Vzz_1e21_V_per_m2": 1.73, "asymmetry": 0.0, "isotope": "115In", "quadrupole_coupling_size_MHz": 32.3, "highest_NQR_line_MHz": 5.38}}}, "structure": {"cell": {"a": 3.93, "c": 4.095}, "sites": [["Pt", "2e", 0, 0.5, 0.5], ["Rh", "1a", 0, 0, 0], ["In", "1c", 0.5, 0.5, 0]], "relaxed_in": "r²SCAN", "starting_structure": "a calculated one from the Alexandria database"}, "ground_state": {"method": "r²SCAN", "program": "dft", "energy_above_hull_meV_per_atom": 22, "magnetic_order": "none"}, "notes_on_the_results": {"notes": ["By Löwdin's projections in the DFT code, Pt's d orbitals hold 8.97 electrons, and dxy + dx²−y² − (dxz + dyz)/2 − dz² is +0.06, with z along the axis of Vzz. These counts move charge from anions to cations, so they compare only between sites with like neighbours, and to about 0.03 electron. A positive imbalance makes Vzz more positive, but uneven p orbitals, which aren't counted, often outweigh it.", "The gradient at Pt is what is left of large parts that cancel.", "At Rh and In, a coarser mesh of k-points may change the gradient by up to a quarter, or by 0.04 × 10²¹ V/m² where it is small."]}, "run_times": {"this_property": ["r²SCAN single point with electric field gradients (4 atoms, 14,896 k-points): 2.4 min on 4 vCPUs (Intel Xeon).", "r²SCAN single point with electric field gradients on a coarser k-mesh as a check (4 atoms, 6,300 k-points): 25 s on 4 vCPUs (Intel Xeon).", "r²SCAN single point (4 atoms, 3,168 k-points): 15 s on 4 vCPUs (AMD EPYC).", "Together these used 12 vCPU-minutes."]}}